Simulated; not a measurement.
{"series": "Core levels after adsorption of Cl on the bare (100) faces of cubic nitrides and carbides", "what_changes": "the compound", "about": "These values are gathered from the members' own records, and the series may have further members that aren't given here. A pair of members is compared in the methods that have both. The methods disagree on it if two put it in opposite orders, each by more than any stated margin, and it's otherwise too close to tell if one is within that margin. Signs are counted likewise. A percentage is null where the mean size is within the margin. Agreement between methods doesn't show that they're right.", "quantities": [{"quantity": "Cl 2p3/2 binding energy from the Fermi level, in eV", "methods_and_checks": ["Plane-wave PAW DFT in VASP 6.6.1, as the difference of total energies with and without a core hole, corrected on a surface for the hole's periodic images. Each functional takes the same structure, which r²SCAN+rVV10 in our DFT code relaxed, mostly from a learned potential's proposal. Each element's binding energies are tied to one measured line, so the functionals' agreement on their size shows little, and it's their changes between members that test them. The runs have a frozen core, and on our test molecules r²SCAN's 2p shifts of Al, Si, P and S were on average 6 to 7% larger than all-electron PySCF's, by up to 0.6 eV, and some metals' were off by as large a share or more. A small shift whose initial- and final-state parts nearly cancel can be off by a larger one. A member with unlike atoms of an element gives the sort that its note names. Unless the quantity names an element, that atom can be of another element from one member to the next, as the one that binds comes first. Outside metals each face has its own zero, its vacuum level, so a change of binding energy between faces includes that of their potentials, and spectra wouldn't show it as it stands. Members can differ in their site and coverage, and their own records have the known errors."], "members": [{"member": "bare TiN(100)", "note": "2p3/2 of Cl, bonded to Ti of the surface; its sort is unchecked against measurements", "r²SCAN": 198.13, "RPBE": 198.12, "PBEsol": 198.07}, {"member": "bare cubic TaN(100), distorted", "note": "2p3/2 of Cl, bonded to Ta of the surface; its own record has a doubt; its sort is unchecked against measurements. Here the slab is probably too thin or too distorted, so Ta's lines may be off by 0.8 eV, which can be most of a shift, and others are less sure.", "r²SCAN": 198.49, "RPBE": 198.5, "PBEsol": 198.43}], "agreement": {"margin": 0.1, "all methods": {"on_each_member's_sign": {"agree": 2, "disagree": 0}, "on_each_pair's_order": {"agree": 1, "disagree": 0}}, "RPBE against r²SCAN": {"on_each_member's_sign": {"agree": 2, "disagree": 0}, "on_each_pair's_order": {"agree": 1, "disagree": 0}, "mean_difference": 0.0, "mean_absolute_difference_as_percent_of_the_mean_size": 0.0, "mean_absolute_difference_in_changes_between_members_as_percent_of_their_mean_size": 5.6}, "PBEsol against r²SCAN": {"on_each_member's_sign": {"agree": 2, "disagree": 0}, "on_each_pair's_order": {"agree": 1, "disagree": 0}, "mean_difference": -0.06, "mean_absolute_difference_as_percent_of_the_mean_size": 0.0, "mean_absolute_difference_in_changes_between_members_as_percent_of_their_mean_size": 0.0}}}, {"quantity": "shift from the substrate's own line, of a surface atom that the species has changed, in eV", "methods_and_checks": ["Plane-wave PAW DFT in VASP 6.6.1, as the difference of total energies with and without a core hole, corrected on a surface for the hole's periodic images. Each functional takes the same structure, which r²SCAN+rVV10 in our DFT code relaxed, mostly from a learned potential's proposal. Each element's binding energies are tied to one measured line, so the functionals' agreement on their size shows little, and it's their changes between members that test them. The runs have a frozen core, and on our test molecules r²SCAN's 2p shifts of Al, Si, P and S were on average 6 to 7% larger than all-electron PySCF's, by up to 0.6 eV, and some metals' were off by as large a share or more. A small shift whose initial- and final-state parts nearly cancel can be off by a larger one. A member with unlike atoms of an element gives the sort that its note names. Unless the quantity names an element, that atom can be of another element from one member to the next, as the one that binds comes first. Outside metals each face has its own zero, its vacuum level, so a change of binding energy between faces includes that of their potentials, and spectra wouldn't show it as it stands. Members can differ in their site and coverage, and their own records have the known errors."], "members": [{"member": "bare TiN(100)", "note": "2p3/2 of surface Ti bonded to 5 N, and to Cl of the species; its sort is unchecked against measurements", "r²SCAN": 0.53, "RPBE": 0.44, "PBEsol": 0.43}, {"member": "bare cubic TaN(100), distorted", "note": "4f7/2 of surface Ta bonded to 5 N, and to Cl of the species; its own record has a doubt; its sort is unchecked against measurements. Here the slab is probably too thin or too distorted, so Ta's lines may be off by 0.8 eV, which can be most of a shift, and others are less sure.", "r²SCAN": 0.04, "RPBE": -0.03, "PBEsol": -0.04}], "agreement": {"margin": 0.1, "all methods": {"on_each_member's_sign": {"agree": 1, "disagree": 0, "too_close_to_tell": 1}, "on_each_pair's_order": {"agree": 1, "disagree": 0}}, "RPBE against r²SCAN": {"on_each_member's_sign": {"agree": 1, "disagree": 0, "too_close_to_tell": 1}, "on_each_pair's_order": {"agree": 1, "disagree": 0}, "mean_difference": -0.08, "mean_absolute_difference_as_percent_of_the_mean_size": 28.1, "mean_absolute_difference_in_changes_between_members_as_percent_of_their_mean_size": 4.1}, "PBEsol against r²SCAN": {"on_each_member's_sign": {"agree": 1, "disagree": 0, "too_close_to_tell": 1}, "on_each_pair's_order": {"agree": 1, "disagree": 0}, "mean_difference": -0.09, "mean_absolute_difference_as_percent_of_the_mean_size": 31.6, "mean_absolute_difference_in_changes_between_members_as_percent_of_their_mean_size": 4.1}}}]}